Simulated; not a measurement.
{"formula": "La3Cu3Ga8", "space_group": "Immm", "property": "plasma frequency and Fermi velocity", "method": {"name": "r²SCAN", "program": "The DFT code and BoltzTraP2 26.3.1", "known_error": "In our tests on 28 metals, its plasma frequencies missed the measured ones by 13% in the median and were mostly too high, most of all in the magnets Fe and FeSn, at 1.7 and 2.6 times the measured."}, "notes": ["BoltzTraP2 interpolated the bands from 6581 irreducible k-points. The sums over the Fermi surface are at 300 K, without spin–orbit coupling. The plasma frequency is Drude's, unscreened. All electrons are taken to have one mean free path λ, which isn't calculated. Correlations that make electrons heavier are left out."], "structure": {"cell": {"a": 4.41, "b": 9.393, "c": 12.884}, "sites": [["La", "2a", 0, 0, 0], ["La", "4i", 0, 0, 0.3019], ["Cu", "2d", 0.5, 0, 0.5], ["Cu", "4h", 0, 0.1922, 0.5], ["Ga", "8l", 0, 0.2873, 0.1318], ["Ga", "8l", 0, 0.3605, 0.345]], "relaxed_in": "r²SCAN", "starting_structure": "a calculated one from the Alexandria database"}, "values": {"plasma_frequency_eV": 2.56, "rms_fermi_velocity_1e5_m_per_s": 4.71, "resistivity_times_mean_free_path_1e-16_ohm_m2": 38.7, "lowest_plasma_frequency_eV": 2.2, "highest_plasma_frequency_eV": 2.78, "resistivity_times_mean_free_path_along_best_axis_1e-16_ohm_m2": 32.1, "resistivity_times_mean_free_path_along_worst_axis_1e-16_ohm_m2": 48.9}, "ground_state": {"method": "r²SCAN", "program": "dft", "energy_above_hull_meV_per_atom": 100, "magnetic_order": "none"}, "notes_on_the_results": {"notes": ["The plasma frequency is 2.78 eV along a, 2.67 along c and 2.20 along b, with a root mean square of 2.56. On their own k-mesh, these sums have 0.22 states per eV and atom at the Fermi level.", "The resistivity times λ is 32.1 × 10⁻¹⁶ Ω m² along a, 38.6 along c and 48.9 along b, with a harmonic mean of 38.7."]}, "run_times": {"this_property": ["r²SCAN single point with band energies, 16 runs (14 atoms, 189 k-points): from 21 s (bands at 54 k-points) to 3.1 min (bands at 1,175 k-points) on 16 vCPUs, summing to 17 min.", "BoltzTraP2, band interpolation and Boltzmann transport, 5 runs (14 atoms, 6 bands): from 3 s (54 irreducible k-points) to 46 s (2,349 irreducible k-points) on 4 vCPUs (AMD EPYC), summing to 67 s.", "BoltzTraP2, band interpolation and Boltzmann transport (14 atoms, 6 bands, 6,581 irreducible k-points): 2.2 min on 32 vCPUs (AMD EPYC).", "Together these used 5.7 vCPU-hours."]}}